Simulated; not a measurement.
{"fragment": "CH2CHCHCH2", "formula": "C4H6", "face": "Ru(10-11)", "about": "Part of a network of reactions for the thermal atomic layer deposition of Ru on itself. The slab was cut from the crystal at rev-vdW-DF2's lattice (a = 2.711, c = 4.276 Å), and is 6.5 Å thick, with its lowest 50% of atoms held. In rev-vdW-DF2 its surface energy is 10% above that of the lowest face that was tried, (0001). In rev-vdW-DF2's tests of this slab with Cl, CO and an adatom, a finer k-mesh than the energies' moved an energy of adsorption by up to 0.02 eV (1.0%), a wider cell (where the site was the same) by 0.008 eV (0.4%), and more held layers by 0.09 eV (4.8%), where the percentages are of those energies' mean size.", "method": "Plane-wave PAW DFT. rev-vdW-DF2 made the structures and vibrations, from starts that learned potentials proposed, and r²SCAN+rVV10, optB88-vdW and RPBE are single points on those structures. optB88-vdW is close kin to rev-vdW-DF2, so their agreement shows little, and RPBE has no dispersion, so it binds large fragments too weakly. A star marks what is adsorbed. Each fragment is alone in its cell on a clean face, where a film that grows is crowded and rough. Energies are electronic, with no zero-point energy unless they say so. The slab is Ru56, with its lowest 28 atoms held, in a cell of 0.93 nm² by 22.5 Å, with a dipole correction. Its k-mesh is 2×2 shifted for structures and 3×3 for energies, which are extrapolated from a Gaussian smearing of 0.2 eV. Each energy had a search for lower electronic states. rev-vdW-DF2's also tested for a magnet, and the other methods have spin only where it found one. Free molecules and solids were relaxed in rev-vdW-DF2 too, in cells and meshes of their own, and each method has one cutoff for them and the slab. Atoms count as bonded within 1.22 times the sum of their covalent radii plus 0.1 Å, and hollows of different stacking aren't told apart. Wavenumbers are with the slab held still, so by the reduced mass the stretch of a bond to one of its atoms is too low, by up to about half where that atom is much the lighter.", "search": "The learned potential PET-MAD relaxed 112 starts, which were made by docking it at random sites. It then tried 64 changes to the lowest. Another learned potential relaxed 144 more starts. DFT relaxed 5 of the proposed structures.", "known_errors": ["Against 9 binding energies of H, O and small molecules on Ru, Rh and Ir, derived from measurements, the mean absolute error was 0.33 eV (29% of the mean size) in rev-vdW-DF2, 0.49 (43%) in r²SCAN+rVV10, 0.33 (29%) in optB88-vdW and 0.29 (25%) in RPBE. In rev-vdW-DF2, all of them were too strong. RPBE's error is mostly that of NH₃ and two alkanes, which it binds too weakly or not at all. In rev-vdW-DF2, 7 differences between them of over 0.2 eV (0.61 on average) were 25% off, and 100% had the right sign. So rev-vdW-DF2 missed our pass mark (0.2 eV and 25%, with differences under 50% off and 85% right in sign). Trends between faces are barely tested. No measured case had a halogen, a precursor or a large ligand, or was on Mo or a compound.", "A random 75 early fragments were searched again, about three times as hard and from another seed. In rev-vdW-DF2 that found a state over 0.1 eV lower (3% of a mean formation energy) in 6 of them, by at most 0.8 eV. The larger ones among them had had about 50 to 65 starts on PET-MAD, where later ones have 112."], "first_starts_that_became_something_else_on_PET-MAD": {"CH2CHCCH2* + H*": 6, "CH2CHCHCH* + H*": 4, "cyclo[CH2CH2CHCH]*": 1}, "adsorption_energy_eV": {"reaction": "CH2CHCHCH2(g) → CH2CHCHCH2*", "rev-vdW-DF2": -2.75, "r²SCAN+rVV10": -3.19, "optB88-vdW": -2.52, "RPBE": -1.27, "range": "1.92 eV, 79% of their mean size (0.67 eV without RPBE)", "signs": "agree"}, "formation_energy_eV": {"reaction": "4 CH4(g) → CH2CHCHCH2* + 5 H2(g)", "rev-vdW-DF2": 2.02, "r²SCAN+rVV10": 2.16, "optB88-vdW": 2.18, "RPBE": 3.79, "range": "1.77 eV, 70% of their mean size (0.16 eV without RPBE)", "signs": "agree"}, "desorption": {"about": "Whole, by detailed balance with an ideal gas, assuming that every collision sticks with no barrier, on 15 sites a nm². It may react sooner. The adsorbate's atoms vibrate harmonically on a rigid slab, with imaginary modes and those under 50 cm⁻¹ raised to that, which understates the entropy of what is loosely bound.", "°C": [200, 300, 400], "rev-vdW-DF2_zero_point_change_on_adsorbing_eV": -0.06, "free_energy_of_adsorption_at_10_Pa_eV": {"rev-vdW-DF2": [-1.45, -1.16, -0.87], "r²SCAN+rVV10": [-1.88, -1.59, -1.31], "optB88-vdW": [-1.21, -0.93, -0.64], "RPBE": [0.03, 0.32, 0.61]}, "log10_rate_constant_per_s": {"rev-vdW-DF2": [-11.4, -6.2, -2.6], "r²SCAN+rVV10": [-16.0, -10.0, -5.8], "optB88-vdW": [-8.9, -4.1, -0.8], "RPBE": [4.4, 6.8, 8.5], "range": [20.4, 16.8, 14.3], "range_without_RPBE": [7.1, 5.9, 5.0]}}, "in_rev-vdW-DF2": {"bonded": "C to 2 Ru (×4); H to 1 Ru", "bonds_to_the_slab_Å": {"C1–Ru(s)": [2.17, 2.35], "H2–Ru(s)": [1.95], "C4–Ru(s)": [2.44, 2.47], "C6–Ru(s)": [2.1, 2.47], "C8–Ru(s)": [2.19, 2.49]}, "own_bonds_Å": {"C1–H2": 1.15, "C1–C4": 1.45, "C4–C6": 1.45, "C6–C8": 1.46}, "bader_charge_e": -0.51, "bader_charges_e": {"C1": -0.24, "C4": -0.1, "C6": -0.18, "C8": -0.21}, "work_function_eV": {"clean": 5.2, "with_it": 4.36}, "d_band_centre_of_the_bonded_atoms_when_clean_eV": -1.38, "largest_move_of_a_slab_atom_Å": 0.11, "wavenumbers_cm-1": "105 136 200 294 323 354 432 486 512 658 671 822 856 916 940 973 1048 1077 1097 1148 1220 1346 1355 1378 2375 2519 2788 3032 3046 3047", "poses_and_their_eV_above_it_on_the_structures_mesh": [["C to 2 Ru (×4); H to 1 Ru", 0.0], ["C to 2 Ru (×2); C to 1 Ru (×2)", 0.06], ["C to 2 Ru (×3); C to 1 Ru", 0.07], ["C to 1 Ru (×2); C to 2 Ru (×2)", 0.15]], "structure_Å": "C1 0.00 0.00 1.74; H2 1.14 0.14 1.69; H3 -0.21 -0.85 2.39; C4 -0.72 1.23 2.00; H5 -1.58 1.17 2.68; C6 -0.17 2.55 1.75; H7 0.96 2.67 1.76; C8 -1.02 3.72 1.92; H9 -1.86 3.65 2.61; H10 -0.47 4.69 2.01; Ru(s) 1.27 -0.14 -0.23; Ru(s) -1.42 -0.15 0.11; Ru(s) -1.46 2.60 0.09; Ru(s) 1.27 2.60 -0.25; Ru(s) -1.40 5.30 0.04"}, "run_times": ["a search for a fragment's poses with the learned potential PET-MAD (66 atoms): 284 s on 16 vCPUs (AMD EPYC).", "relaxations with a learned potential, and not DFT (66 atoms): 17 s on one shared H100.", "rev-vdW-DF2 relaxation of a slab, 6 runs (56 to 66 atoms): 27 to 113 s each on 16 vCPUs (AMD EPYC, Intel Xeon).", "rev-vdW-DF2 single point on a slab, with a search for lower electronic states, 4 runs (56 to 66 atoms): 19 to 686 s each on 16 vCPUs (AMD EPYC, Intel Xeon).", "r²SCAN+rVV10 single point on a slab, with a search for lower electronic states, 2 runs (56 to 66 atoms): 134 to 238 s each on 16 vCPUs (AMD EPYC).", "optB88-vdW single point on a slab, with a search for lower electronic states, 2 runs (56 to 66 atoms): 38 to 45 s each on 16 vCPUs (AMD EPYC).", "RPBE single point on a slab, with a search for lower electronic states, 2 runs (56 to 66 atoms): 30 to 65 s each on 16 vCPUs (AMD EPYC, Intel Xeon).", "rev-vdW-DF2 force constants of an adsorbate by finite differences in the DFT code, 2 runs (66 atoms): 214 to 1,413 s each on 16 vCPUs (AMD EPYC, Intel Xeon)."]}